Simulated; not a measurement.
{"formula": "TlPm(SeO4)2", "space_group": "C2/m", "property": "relaxed structure and formation energy", "method": {"name": "r²SCAN", "program": "our DFT code", "known_error": "On compounds of trivalent lanthanides with 4f in the core in our tests, it missed measured volumes by 1.5% and five formation enthalpies by 0.1 eV per atom on average. Its competing phases and elements may have used any of our builds. Put on one zero, their energies agreed within 0.13 meV per atom in nine of ten, but about one magnetic run in fifty ended in another state."}, "notes": ["A learned potential took the relaxation's first steps, and DFT finished it. No distortion of lower symmetry was looked for, except any that an order of spins or orbitals brings, so the crystal may be unstable against one.", "The values with spin–orbit coupling rest on a further run, with no atom moved. All the others leave it out. In our tests on six compounds, our DFT code and VASP differed by 0.01 eV per atom on average in the coupling's effect on the formation energy.", "The hull is built from a list of measured and predicted phases of these elements, in the same method. Most of those were relaxed by a learned potential and then loosely by DFT, which in a few left the potential's cell as it was.", "The density takes Pm's mass number as 145.", "A label such as O1 counts that element's sites, in the structure's order.", "Our list of phases has no other structure of this formula, so none was compared.", "Pm is calculated as trivalent, with its 4f electrons held in the core, so their moment and levels are left out. Its PAW file is pslibrary's, regenerated with an added f projector that was set by agreement with VASP.", "Holding 4f in the core leaves false steps in formation energy from one lanthanide to the next. In our tests against measurement, and relative to La₂O₃, the sesquioxides in plain r²SCAN are bound too weakly by 0.4 eV for each Pr, 0.25 for Nd and 0.1 for Sm, and too strongly by up to 0.1 for Tb to Er and 0.2 for Tm. Gd's and Lu's, with 4f in the valence, are 0.15 and 0.2 too weak on that scale. The steps are smaller in alloys. The energy above the hull mostly cancels these steps. A frozen 4f shell overstates the lanthanides' contraction. In our r²SCAN tests against measured cells, insulators' volumes were typically 2% too large with Pr or Nd and 1 to 2% too small with Dy to Tm, against 0.5% too large with Y, La or Lu.", "Promethium has no stable isotope, so this crystal is radioactive.", "The gap in r²SCAN is usually too narrow, but the 4f levels that are left out, above all Pr's and Tb's, can really lie inside a wide gap, and make the real one narrower still.", "Its values with spin–orbit coupling are our DFT code's without it, plus the changes that VASP finds in r²SCAN, since our DFT code can't add it with our PAW files that hold 4f electrons in the core."], "values": {"formation_energy_eV_per_atom": -1.462, "energy_above_hull_meV_per_atom": 0, "band_gap_eV": 4.46, "gap_is_direct": false, "least_direct_gap_eV": 4.71, "density_g_per_cm3": 4.67, "volume_Å3_per_atom": 18.84, "magnetic_order_without_4f_moments": "none", "formation_energy_with_spin_orbit_eV_per_atom": -1.445, "band_gap_with_spin_orbit_eV": 4.42, "least_direct_gap_with_spin_orbit_eV": 4.68, "dimensions_of_bonding": 3, "is_polar": false, "nearest_neighbours_Å": {"Se–O": 1.61, "Pm–O": 2.31, "Tl–O": 2.95}, "neighbours": {"Tl": "10 O (2 at 2.95, 4 at 3.00 and 4 at 3.50 Å)", "Pm": "6 O (2 at 2.31 and 4 at 2.35 Å) [PmO₆ octahedron, angles 85 to 95°]", "Se": "4 O (1 at 1.61, 1 at 1.65 and 2 at 1.66 Å) [SeO₄ tetrahedron, angles 106 to 114°]", "O1": "1 Se at 1.65 Å and 1 Pm at 2.31 Å", "O2": "1 Se at 1.61 Å and 3 Tl (1 at 2.95 and 2 at 3.50 Å)", "O3": "1 Se at 1.66 Å, 1 Pm at 2.35 Å and 1 Tl at 3.00 Å"}, "shortest_distances_of_other_pairs_Å": {"Tl–Se": 3.89}, "lowest_mixture_of_other_formulas": [{"formula": "Pm2(SeO4)3", "space_group": "R-3c", "share_of_atoms": 0.354, "formation_energy_eV_per_atom": -1.687, "structure_is_by_analogy": true}, {"formula": "Pm2(SeO3)3", "space_group": "P-1", "share_of_atoms": 0.292, "formation_energy_eV_per_atom": -2.015, "structure_is_by_analogy": true}, {"formula": "TlSeO4", "space_group": "R-3", "share_of_atoms": 0.25, "formation_energy_eV_per_atom": -0.776, "structure_is_by_analogy": true}, {"formula": "Tl2O3", "space_group": "Ia-3", "share_of_atoms": 0.104, "formation_energy_eV_per_atom": -0.783, "structure_is_from": "the Materials Project"}], "energy_above_that_mixture_meV_per_atom": -1}, "structure": {"cell": {"a": 9.067, "b": 5.844, "c": 8.544, "beta": 92.82}, "sites": [["Tl", "2a", 0, 0, 0], ["Pm", "2c", 0, 0, 0.5], ["Se", "4i", 0.3723, 0, 0.7251], ["O", "4i", 0.247, 0, 0.5785], ["O", "4i", 0.3052, 0, 0.8966], ["O", "8j", 0.0238, 0.2706, 0.299]], "relaxed_in": "r²SCAN", "before_relaxation": {"source": "a calculated one from the Alexandria database", "space_group": "C2/m", "cell": {"a": 9.368, "b": 5.906, "c": 8.648, "beta": 91.35}, "sites": [["Tl", "2a", 0, 0, 0], ["Pm", "2c", 0, 0, 0.5], ["Se", "4i", 0.3612, 0, 0.7247], ["O", "4i", 0.2353, 0, 0.5838], ["O", "4i", 0.298, 0, 0.9002], ["O", "8j", 0.0365, 0.2693, 0.3033]]}}, "notes_on_the_results": {"notes": ["Through its 10 O, Tl shares edges with 6 Tl, 2 Pm and 4 Se, and corners with 2 Se. Through its 6 O, Pm shares edges with 2 Tl, and corners with 6 Se. Through its 4 O, Se shares edges with 2 Tl, and corners with 1 Tl and 3 Pm.", "The formation energy is relative to hcp Tl, double hcp Pm, trigonal Se and O₂ molecules.", "No moments survive from a start with parallel spins.", "The band gap is indirect, from the zone-boundary point k = (0.5, 0.5, −0.5) to the zone-boundary point k = (1, 0, −0.5). The least direct gap lies at the zone-boundary point k = (1, 0, −0.5). Here k is in the reciprocal axes of the conventional cell.", "In VASP's r²SCAN, the gap with spin–orbit coupling is 4.42 eV, against 4.45 eV without it."]}, "run_times": {"relaxation_and_ground_state": ["The learned potential PET-OMat, first guess at the structure, which DFT may not use (12 atoms): 7 s on 4 vCPUs (Intel Xeon).", "Our DFT code, r²SCAN single point (12 atoms, 48 k-points, spin-polarised): 15 s on 4 vCPUs (Intel Xeon).", "Our DFT code, r²SCAN relaxation, 2 runs (12 atoms): 5 s (180 k-points, 2 steps) and 11 s (48 k-points, 9 steps) on 16 vCPUs.", "Our DFT code, r²SCAN single point with band energies (12 atoms, 48 k-points, bands at 79 k-points): 4 s on 16 vCPUs (AMD EPYC).", "Our DFT code, r²SCAN single point with band energies (12 atoms, 48 k-points, bands at 17 k-points): 16 s on 4 vCPUs (Intel Xeon)."]}}